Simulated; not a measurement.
{"material": "amorphous SiO₂/largely crystalline HfO₂ with an oxide layer of 75% W and 25% Na", "family": "dipole layers between amorphous silica and largely crystalline hafnia", "design": {"dopant": "W", "codopant": "Na", "share": 25}, "added_cations_1e14_per_cm2": {"Na": 1.81, "W": 5.44}, "method": "Learned potentials made this structure. NEP89 quenched the two films, and PET-MAD relaxed them, and then, with every mass set to 25 u, melted the middle of the stack at 5000 K, held it at 3200 K for 4.5 ps, cooled it to 1400 K in 9 ps and then to 100 K, and relaxed it. r²SCAN at 500 eV (PAW, Γ point, dipole correction) then relaxed it for up to 12 steps, towards 0.12 eV/Å. Atoms tagged 0 stayed where the potentials put them, and those tagged 2 moved as one body. The undoped stacks' and crystalline oxides' values were calculated beforehand in the DFT code, with the same PAW files. A threshold shift is the vacuum step of a blank, which is the same stack with a layer of HfO₂, less this stack's.", "check_against_measurements": "This method missed its check: for six elements, differences between mean shifts were 0.32 V off, where 0.25 was allowed and predicting no change gives 0.44. That supports a large change's direction, and not its size. The other quantities are unchecked. No measured shift was compared for Na. No measured shift was compared for W.", "limits": "There is no silicon channel, gate metal or fixed charge, and the layer was put at the interface by hand. The potentials have no explicit long-range electrostatics. PET-MAD's energies favour large dipoles more than r²SCAN's do, so it probably exaggerates differences between layers. The slab's free faces can set its gap. The melt's height is fixed by an assumed volume for each oxide, which the added thickness mostly repeats.", "note": "This is one small glass. Its step scatters from glass to glass by 0.6 to 1.2 V, depending on the layer, so only the mean of many is a prediction. A state's shares are as the DFT code divides it among the atoms, and another division would give other shares.", "zero_of_the_shifts": "The blank only adds HfO₂ to HfO₂, which should shift nothing, yet its vacuum step lies 0.26 ± 0.05 V from that of the stack with no layer, for an unknown cause. So the zero of these shifts is unsure by about that much, and those from the blank were mostly more negative than the measured ones.", "threshold_shift_of_all_cells_V": {"mean": -0.614, "standard_error": 0.08, "cells": 126, "mean_from_the_stack_with_no_layer": -0.355}, "r2SCAN": {"vacuum_step_hafnia_less_silica_eV": -2.433, "slab_gap_eV": 2.367, "highest_filled_state_shares": {"Si": 0.06, "O": 0.94, "Hf": 0.0, "W": 0.0, "Na": 0.0}, "lowest_empty_state_shares": {"Si": 0.0, "O": 0.38, "Hf": 0.07, "W": 0.54, "Na": 0.0}, "threshold_shift_V": 0.411, "largest_force_left_eV_per_angstrom": 0.111, "dopants": {"Na": {"effective_coordination_number": 5.26, "oxygen_bond_angstrom": 2.412, "share_of_its_oxygens_on_Si": 0.67, "share_of_its_oxygens_on_Hf": 0.33}, "W": {"effective_coordination_number": 4.32, "oxygen_bond_angstrom": 1.812, "share_of_its_oxygens_on_Si": 0.26, "share_of_its_oxygens_on_Hf": 0.52}}, "Si_O_Si_bridges": 43, "oxygens_on_one_Si": 11, "O_O_bonds": 0}, "structure_from_the_learned_potentials": {"cell_angstrom": [10.5, 10.5, 30.0], "elements": "Si O Si O Si O Si Si O O O Si O Si O O O Si O O O O Si O Si O O O O Si O O O O O O Si Si Si Si Si O O O O O Si O O O O O O O O O Si O O O Si Si O O O Si O Si O O Si Si O O Hf Hf O O Hf O Hf O O O O Hf Hf O Hf O Hf O O Hf O O O O O Hf O Hf O O O O Hf O O O O Hf O O Hf O O Hf Hf O O Hf O Hf Hf O Hf O O O Hf O O O Hf O O O O O O Hf Hf O O W O O O O W O O O O Na O W W O O Na O W O O O O O O W", "tags": "010100001111110111111101100110010010111010000111100000100001010011010010121221122121122112221112211121211111221211112211122212121221221222121222111111111111111111111111111", "positions_angstrom": [[3.743, 9.258, 7.219], [2.596, 2.896, 10.207], [0.996, 9.025, 6.377], [0.172, 8.277, 10.201], [5.669, 6.847, 7.385], [3.729, 0.395, 7.432], [1.188, 6.043, 6.058], [9.689, 3.949, 5.826], [7.18, 1.923, 15.853], [2.148, 1.168, 12.686], [7.829, 3.567, 12.214], [8.719, 1.086, 9.222], [9.208, 1.458, 12.807], [1.371, 3.844, 10.817], [6.398, 7.084, 8.81], [5.737, 5.01, 13.014], [4.412, 1.187, 10.732], [6.488, 4.394, 11.705], [0.37, 4.476, 9.732], [9.457, 9.326, 12.345], [5.302, 3.587, 10.893], [0.233, 3.221, 11.85], [3.985, 4.706, 6.179], [2.03, 3.257, 16.036], [2.05, 4.586, 15.077], [5.349, 4.508, 5.253], [6.988, 3.467, 7.087], [8.884, 2.307, 10.253], [2.374, 7.443, 10.483], [10.188, 5.199, 8.492], [9.614, 4.097, 7.454], [9.858, 10.472, 14.753], [8.946, 6.193, 8.777], [3.477, 3.138, 6.418], [8.952, 6.535, 13.58], [4.702, 2.614, 8.499], [4.423, 5.61, 13.78], [9.329, 8.883, 10.763], [4.252, 2.68, 10.058], [4.295, 1.884, 7.115], [9.154, 2.712, 11.773], [2.595, 9.152, 6.07], [4.532, 5.652, 7.43], [8.241, 4.316, 5.121], [0.747, 9.041, 7.988], [2.281, 4.971, 11.478], [2.354, 6.555, 11.793], [8.12, 7.82, 10.671], [1.038, 6.746, 12.745], [8.18, 1.117, 6.083], [0.695, 7.567, 5.711], [9.844, 1.242, 8.092], [0.072, 10.287, 5.889], [0.232, 5.026, 5.24], [1.904, 10.09, 10.265], [2.716, 5.594, 5.654], [6.854, 4.629, 5.936], [5.634, 1.477, 6.302], [7.288, 1.22, 8.494], [9.514, 4.805, 21.208], [9.772, 1.103, 6.441], [0.409, 9.544, 15.609], [5.046, 8.304, 6.882], [3.22, 8.6, 8.612], [7.112, 5.445, 10.665], [7.66, 6.618, 9.707], [6.85, 6.189, 6.445], [1.67, 8.609, 9.407], [0.929, 5.877, 7.669], [10.278, 2.436, 5.642], [9.009, 10.461, 13.364], [7.044, 1.832, 6.998], [0.586, 4.663, 14.352], [3.089, 3.074, 22.866], [8.128, 2.502, 17.635], [1.84, 6.566, 24.453], [5.944, 4.82, 24.876], [4.992, 10.436, 15.54], [2.855, 10.04, 20.689], [0.694, 4.817, 24.879], [1.841, 3.068, 24.452], [4.507, 1.023, 21.099], [8.338, 3.067, 22.867], [4.279, 4.835, 21.239], [9.397, 2.954, 19.273], [9.752, 8.316, 23.348], [7.09, 3.068, 24.453], [4.157, 4.509, 17.076], [2.697, 3.352, 20.783], [0.696, 8.317, 24.873], [4.503, 8.32, 23.348], [5.618, 10.07, 23.063], [1.812, 5.044, 20.613], [5.644, 4.82, 19.683], [6.467, 1.053, 18.314], [0.696, 1.318, 24.875], [8.338, 6.571, 22.866], [9.828, 10.049, 19.392], [2.119, 7.146, 18.506], [3.625, 6.582, 17.062], [3.137, 4.822, 24.825], [8.443, 6.358, 20.712], [0.366, 6.565, 23.063], [4.252, 10.107, 19.036], [4.098, 8.377, 21.209], [0.594, 8.24, 14.664], [8.51, 10.098, 20.844], [9.203, 8.225, 21.229], [0.368, 3.068, 23.062], [3.087, 10.068, 22.865], [6.905, 3.331, 19.148], [9.753, 4.816, 23.349], [9.536, 6.918, 18.847], [1.796, 10.245, 18.643], [0.231, 1.384, 19.23], [1.588, 8.421, 20.649], [8.388, 1.322, 24.824], [1.839, 10.067, 24.45], [0.517, 8.373, 18.827], [6.736, 9.364, 20.072], [4.114, 3.276, 19.282], [9.753, 1.319, 23.349], [5.945, 1.318, 24.878], [7.089, 6.569, 24.451], [8.164, 3.161, 20.812], [3.138, 8.318, 24.823], [2.956, 6.739, 20.506], [3.137, 1.32, 24.818], [6.973, 4.894, 21.193], [8.384, 4.82, 24.821], [4.503, 4.82, 23.349], [1.834, 1.403, 20.735], [8.388, 8.319, 24.825], [8.337, 10.07, 22.867], [3.199, 10.198, 17.117], [5.617, 3.069, 23.064], [3.088, 6.569, 22.866], [5.946, 8.321, 24.875], [3.944, 1.622, 17.107], [0.364, 10.067, 23.063], [1.7, 2.92, 18.678], [4.505, 1.318, 23.347], [7.091, 10.069, 24.454], [5.617, 6.57, 23.061], [3.804, 9.474, 12.409], [10.487, 6.512, 14.28], [8.235, 4.399, 16.975], [7.095, 1.27, 20.874], [7.25, 7.039, 16.52], [3.79, 8.457, 16.639], [3.163, 3.114, 17.584], [7.428, 10.288, 13.815], [7.517, 9.723, 16.643], [3.689, 6.681, 12.749], [10.494, 8.944, 17.015], [4.233, 8.49, 14.332], [7.278, 6.04, 18.999], [5.792, 0.371, 19.799], [8.443, 6.168, 17.351], [9.591, 1.358, 21.205], [9.791, 1.474, 17.407], [0.774, 1.905, 14.343], [9.835, 6.365, 16.13], [3.034, 0.231, 11.526], [1.773, 10.421, 15.732], [2.079, 5.945, 15.936], [8.811, 10.218, 10.022], [3.313, 4.416, 14.077], [4.685, 6.377, 15.165], [4.419, 6.317, 19.021], [6.744, 0.215, 15.496]]}, "structure_after_r2SCAN": {"cell_angstrom": [10.5, 10.5, 30.0], "elements": "Si O Si O Si O Si Si O O O Si O Si O O O Si O O O O Si O Si O O O O Si O O O O O O Si Si Si Si Si O O O O O Si O O O O O O O O O Si O O O Si Si O O O Si O Si O O Si Si O O Hf Hf O O Hf O Hf O O O O Hf Hf O Hf O Hf O O Hf O O O O O Hf O Hf O O O O Hf O O O O Hf O O Hf O O Hf Hf O O Hf O Hf Hf O Hf O O O Hf O O O Hf O O O O O O Hf Hf O O W O O O O W O O O O Na O W W O O Na O W O O O O O O W", "tags": "010100001111110111111101100110010010111010000111100000100001010011010010121221122121122112221112211121211111221211112211122212121221221222121222111111111111111111111111111", "positions_angstrom": [[3.743, 9.258, 7.219], [2.615, 2.88, 10.207], [0.996, 9.025, 6.377], [0.18, 8.194, 10.159], [5.669, 6.847, 7.385], [3.729, 0.395, 7.432], [1.188, 6.043, 6.058], [9.689, 3.949, 5.826], [7.405, 1.923, 15.79], [2.096, 1.207, 12.668], [7.892, 3.524, 12.191], [8.722, 1.041, 9.212], [9.331, 1.459, 12.829], [1.409, 3.861, 10.797], [6.398, 7.084, 8.81], [5.868, 4.971, 13.002], [4.388, 1.148, 10.736], [6.554, 4.337, 11.672], [0.392, 4.483, 9.725], [9.574, 9.327, 12.288], [5.339, 3.524, 10.912], [0.276, 3.265, 11.846], [3.985, 4.706, 6.179], [2.227, 3.262, 16.008], [2.209, 4.595, 15.054], [5.349, 4.508, 5.253], [6.988, 3.467, 7.087], [8.948, 2.222, 10.275], [2.418, 7.464, 10.471], [10.188, 5.199, 8.492], [9.614, 4.097, 7.454], [9.973, 10.43, 14.726], [8.946, 6.193, 8.777], [3.477, 3.138, 6.418], [9.147, 6.62, 13.627], [4.702, 2.614, 8.499], [4.562, 5.616, 13.718], [9.352, 8.831, 10.728], [4.271, 2.648, 10.061], [4.295, 1.884, 7.115], [9.231, 2.689, 11.769], [2.595, 9.152, 6.07], [4.532, 5.652, 7.43], [8.241, 4.316, 5.121], [0.747, 9.041, 7.988], [2.35, 4.98, 11.429], [2.491, 6.554, 11.748], [8.132, 7.772, 10.705], [1.225, 6.761, 12.762], [8.18, 1.117, 6.083], [0.695, 7.567, 5.711], [9.844, 1.242, 8.092], [0.072, 10.287, 5.889], [0.232, 5.026, 5.24], [1.847, 10.093, 10.254], [2.716, 5.594, 5.654], [6.854, 4.629, 5.936], [5.634, 1.477, 6.302], [7.288, 1.22, 8.494], [9.752, 4.854, 21.133], [9.772, 1.103, 6.441], [0.576, 9.58, 15.594], [5.046, 8.304, 6.882], [3.22, 8.6, 8.612], [7.136, 5.383, 10.613], [7.66, 6.601, 9.7], [6.85, 6.189, 6.445], [1.673, 8.601, 9.393], [0.929, 5.877, 7.669], [10.278, 2.436, 5.642], [9.139, 10.443, 13.326], [7.044, 1.832, 6.998], [0.73, 4.68, 14.368], [3.338, 3.124, 22.8], [8.348, 2.521, 17.563], [2.09, 6.616, 24.387], [6.193, 4.87, 24.81], [5.113, 10.518, 15.427], [3.091, 10.099, 20.605], [0.943, 4.867, 24.813], [2.09, 3.118, 24.387], [4.754, 1.052, 21.028], [8.588, 3.118, 22.801], [4.533, 4.878, 21.179], [9.619, 2.982, 19.208], [10.002, 8.366, 23.282], [7.34, 3.118, 24.387], [4.403, 4.539, 16.987], [2.942, 3.412, 20.717], [0.945, 8.367, 24.807], [4.752, 8.37, 23.282], [5.867, 10.12, 22.997], [2.063, 5.103, 20.57], [5.884, 4.869, 19.616], [6.732, 1.086, 18.254], [0.945, 1.369, 24.81], [8.587, 6.621, 22.8], [10.077, 10.11, 19.345], [2.343, 7.198, 18.454], [3.83, 6.632, 16.997], [3.386, 4.872, 24.759], [8.687, 6.407, 20.648], [0.616, 6.615, 22.997], [4.505, 10.152, 18.945], [4.353, 8.425, 21.134], [0.842, 8.268, 14.684], [8.756, 10.147, 20.784], [9.47, 8.277, 21.16], [0.618, 3.119, 22.996], [3.336, 10.118, 22.799], [7.132, 3.375, 19.086], [10.002, 4.866, 23.284], [9.762, 6.942, 18.812], [2.038, 10.279, 18.592], [0.472, 1.442, 19.161], [1.839, 8.473, 20.6], [8.637, 1.372, 24.758], [2.089, 10.117, 24.384], [0.725, 8.407, 18.794], [6.997, 9.392, 20.0], [4.351, 3.34, 19.219], [10.003, 1.369, 23.283], [6.194, 1.368, 24.812], [7.338, 6.619, 24.386], [8.394, 3.206, 20.746], [3.387, 8.368, 24.757], [3.202, 6.803, 20.435], [3.386, 1.37, 24.752], [7.211, 4.942, 21.135], [8.634, 4.87, 24.755], [4.752, 4.87, 23.283], [2.074, 1.45, 20.679], [8.638, 8.369, 24.759], [8.586, 10.12, 22.801], [3.405, 10.257, 17.022], [5.866, 3.119, 22.998], [3.337, 6.619, 22.8], [6.195, 8.371, 24.81], [4.197, 1.669, 17.073], [0.614, 10.118, 22.997], [1.944, 2.98, 18.636], [4.754, 1.368, 23.281], [7.34, 10.119, 24.388], [5.866, 6.621, 22.996], [3.683, 9.46, 12.417], [10.697, 6.555, 14.292], [8.461, 4.425, 16.922], [7.326, 1.315, 20.805], [7.451, 7.013, 16.44], [3.968, 8.505, 16.554], [3.403, 3.164, 17.519], [7.55, 10.267, 13.748], [7.577, 9.698, 16.562], [3.863, 6.661, 12.645], [10.655, 8.999, 17.008], [4.444, 8.506, 14.237], [7.499, 6.1, 18.947], [6.04, 0.395, 19.728], [8.656, 6.19, 17.3], [9.827, 1.412, 21.15], [10.029, 1.515, 17.331], [0.825, 1.953, 14.421], [10.084, 6.422, 16.15], [2.969, 0.239, 11.522], [1.917, 10.492, 15.72], [2.268, 5.94, 15.932], [8.806, 10.139, 9.958], [3.441, 4.441, 14.024], [4.831, 6.411, 15.087], [4.646, 6.355, 18.939], [6.88, 0.239, 15.416]]}, "run_times": ["melt and quench of 2 cells with the learned potential PET-MAD, 64 runs (171 atoms): 2,325 to 6,696 s each on 4 vCPUs (AMD EPYC, Intel Xeon).", "r²SCAN relaxation, 127 runs (171 atoms): 141 to 1,203 s each on 16 vCPUs (AMD EPYC, Intel Xeon).", "HSE06 single point, 4 runs (171 atoms): 728 to 1,085 s each on 16 vCPUs (AMD EPYC, Intel Xeon)."]}